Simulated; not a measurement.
{"formula": "Cu3SbTe4", "space_group": "I-42m", "property": "orbital make-up of the electronic states", "method": {"name": "r²SCAN+rVV10, with Löwdin's projections of the states", "program": "our DFT code", "known_error": "In our tests on 61 crystals, our DFT code and VASP agreed within 0.05 eV on a centre and 1 point on a share nine times in ten, but another choice of orbitals often changes a share by 10 to 60% of itself, and typically moves a centre by 0.1 eV, or by 0.3 for an early metal's d and 0.7 for a metal's p."}, "notes": ["Our DFT code projects the states on free atoms' orbitals, made orthogonal by Löwdin's method, and our own script averages over energy, so counts and shares are approximate.", "A shell's centre is the mean energy of the middle 80% of its filled states, over all its element's atoms, and its marks are the means around their 10% and 90% points. Its count includes its share of the bonds, so a formally empty shell has one too.", "Energies are from the Fermi level, and states are counted down to −12 eV, or −17 for Sb 5s, Sb 5p, Te 5s and Te 5p. A shell may have gaps between its marks, so its centre is a mean and needn't be a level. Weight in a distant band can pull a mark far out, and the centre too.", "Densities of states are of both spins, and are converged to about 5%, except beside narrow peaks and in dips. Those at the Fermi level are averaged over about 0.1 eV, so beside a steep edge they take in its tail.", "The rest of the states lies in shells that aren't named, such as most elements' outer s, or in no orbital, as between the atoms. Most metals' empty p shells aren't projected on, so their neighbours' counts and shares take in part of that weight.", "These states are calculated without spin–orbit coupling, which would split Sb 5p and Te 5p.", "The remaining notes are on the crystal's structure and ground state.", "r²SCAN+rVV10 puts Cu's and Ag's filled d levels too high, so such a compound's gap is typically 0.6 to 1.1 eV too narrow, and can close."], "caution": "The crystal's structure or ground state is in some doubt; see the notes after the results.", "structure": {"cell": {"a": 6.049, "c": 11.995}, "sites": [["Cu", "2a", 0, 0, 0], ["Cu", "4d", 0, 0.5, 0.25], ["Sb", "2b", 0, 0, 0.5], ["Te", "8i", 0.2297, 0.2297, 0.136]], "relaxed_in": "r²SCAN+rVV10", "starting_structure": "a calculated one from the Alexandria database"}, "values": {"filled_shells": {"Cu 3d": {"electrons_per_atom": 9.8, "centre_eV": -2.72, "lower_mark_eV": -3.9, "upper_mark_eV": -1.5}, "Sb 5s": {"electrons_per_atom": 1.7, "centre_eV": -10.31, "lower_mark_eV": -13.1, "upper_mark_eV": -5.6}, "Sb 5p": {"electrons_per_atom": 2.9, "centre_eV": null, "lower_mark_eV": null, "upper_mark_eV": -1.6}, "Te 5s": {"electrons_per_atom": 1.8, "centre_eV": -11.83, "lower_mark_eV": -12.9, "upper_mark_eV": -7.1}, "Te 5p": {"electrons_per_atom": 4.5, "centre_eV": -3.44, "lower_mark_eV": -5.5, "upper_mark_eV": -0.8}}, "states_at_the_fermi_level_per_eV_per_atom": 0.25, "mean_states_per_eV_per_atom_in_ranges_from_the_fermi_level": {"−1.5 to 0 eV": 0.59, "−0.3 to 0 eV": 0.26, "0 to 0.3 eV": 0.35, "0 to 1.5 eV": 0.21}, "shares_at_the_fermi_level_percent": {"Te 5p": 64, "Cu 3d": 21, "Sb 5s": 7, "Sb 5p": 3, "Te 5s": 2, "the rest": 4}, "states_at_the_fermi_level_per_eV_per_atom_of_its_element": {"Cu 3d": 0.14, "Sb 5s": 0.13, "Sb 5p": 0.06, "Te 5s": 0.008, "Te 5p": 0.33}}, "ground_state": {"method": "r²SCAN+rVV10", "program": "our DFT code", "energy_above_hull_meV_per_atom": 28, "magnetic_order": "none"}, "notes_on_the_results": {"notes": ["Part of Sb 5p lies far down, among the s bands, which pull its lower mark down to −10.0 eV, and can pull its centre too, which comes out at −4.45 eV, so neither is given as a value.", "Within 1.5 eV of the Fermi level the density of states, per eV and atom and averaged over about 0.1 eV, is highest (1.04) at the lower end of that range. Within 1.5 eV of the Fermi level it is lowest (0.019) at +0.90 eV.", "The remaining notes are on the crystal's structure and ground state.", "Learned potentials relaxed some other structures of this formula and put them higher, and DFT didn't calculate them, so one may still be lower."]}, "run_times": {"this_property": ["Our DFT code, r²SCAN+rVV10 single point with density of states (8 atoms, 7×7×7 k-mesh, 12×12×12 k-mesh for the density of states): 30 s on 16 vCPUs (AMD EPYC)."]}}